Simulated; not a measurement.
{"formula": "C21H30AuF6Sb", "space_group": "R3", "property": "effective masses", "method": {"name": "r²SCAN+rVV10 without spin–orbit coupling or phonons, as the bare bands' conductivity masses, averaged over each edge's carriers at 300 K", "program": "The DFT code and BoltzTraP2 26.3.1"}, "notes": ["A carrier's mass is the harmonic mean over directions.", "The distance to the next band is the least at one k-point, among the states within 0.1 eV of the edge.", "A density-of-states mass gives the effective density of states at 300 K, and can lie under the conductivity mass where a band isn't parabolic.", "Spin–orbit coupling on its heavy atoms can change the masses markedly.", "Coordinates of k are in the reciprocal axes of the conventional cell.", "The remaining notes are on the crystal's structure and ground state.", "In a crystal of molecules, the gap in r²SCAN+rVV10 was typically 35 to 45% narrower than by G₀W₀ in our tests."], "caution": "Some of these results are doubtful; see the notes after them.", "values": {"electron_mass_mₑ": 3.1, "electron_masses_by_direction_mₑ": {"in the ab plane": 2.9, "along c": 3.8}, "electron_density_of_states_mass_mₑ": 2.4, "effective_density_of_conduction_states_at_300_K_per_cm3": 9.2e+19, "conduction_bottom_at": "Γ", "distance_to_the_next_conduction_band_eV": 0.96, "hole_mass_mₑ": 7.5, "hole_masses_by_direction_mₑ": {"in the ab plane": 6.0, "along c": 15}, "hole_density_of_states_mass_mₑ": 8.9, "effective_density_of_valence_states_at_300_K_per_cm3": 6.6e+20, "valence_top_at": "Γ", "distance_to_the_next_valence_band_eV": 0.0}, "structure": {"cell": {"a": 11.195, "c": 13.981}, "sites": [["Au", "3a", 0, 0, 0.0028], ["C", "9b", -0.0014, 0.2483, 0.5828], ["C", "9b", 0.0793, 0.4072, 0.5676], ["C", "9b", 0.0996, 0.8855, 0.602], ["C", "9b", 0.1088, 0.7509, 0.5955], ["C", "9b", 0.1349, 0.4618, 0.6664], ["C", "9b", 0.1922, 0.7589, 0.6827], ["C", "9b", 0.2075, 0.4234, 0.5152], ["Sb", "3a", 0, 0, 0.2925], ["H", "9b", 0.01, 0.6866, 0.9201], ["H", "9b", 0.0199, 0.4481, 0.5334], ["H", "9b", 0.0302, 0.8836, 0.5465], ["H", "9b", 0.0648, 0.2616, 0.0552], ["H", "9b", 0.0596, 0.8952, 0.6711], ["H", "9b", 0.1146, 0.3722, 0.3075], ["H", "9b", 0.1356, 0.4107, 0.1847], ["H", "9b", 0.1362, 0.0884, 0.8338], ["H", "9b", 0.1466, 0.7246, 0.7529], ["H", "9b", 0.1811, 0.3633, 0.4492], ["F", "9b", 0.0625, 0.9049, 0.2132], ["F", "9b", 0.1593, 0.066, 0.3701]], "relaxed_in": "r²SCAN+rVV10", "starting_structure": "a measured one from the Crystallography Open Database"}, "ground_state": {"method": "r²SCAN+rVV10", "program": "dft", "energy_above_hull_meV_per_atom": 124, "magnetic_order": "none"}, "notes_on_the_results": {"notes": ["With spin–orbit coupling the valence top is at a point near k = (0, 0, 0.25), so the holes' masses may differ from these."], "on_the_method": {"known_error": "We have no test on crystals of molecules or on bands as narrow as its electrons' and holes', whose masses depend strongly on the functional, and whose real carriers often hop as small polarons."}}, "run_times": {"this_property": ["r²SCAN+rVV10 single point with band energies, 6 runs (59 atoms, 3×3×3 k-mesh): from 7 s (bands at 20 k-points) to 2.9 min (bands at 320 k-points) on 16 vCPUs, summing to 6.8 min.", "BoltzTraP2, band interpolation and Boltzmann transport (59 atoms, 3 bands, 191 irreducible k-points): 3 s on 4 vCPUs (AMD EPYC).", "Together these used 1.8 vCPU-hours."]}}